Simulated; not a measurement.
{"formula": "KPbVBr6", "space_group": "P-31c", "property": "electric field gradients and quadrupole couplings", "method": {"name": "r²SCAN+U+rVV10 (U = 1 eV on V)", "program": "dft", "known_error": "In our tests on 74 crystals, none a known magnet or with a U, 83 quadrupole couplings lay typically 10% from the measured ones, but small ones can be far off, and in four salts with nearly degenerate d orbitals Fe's Mössbauer splittings were mostly 1.6 to 3 times too large."}, "notes": ["The gradients are for atoms at rest. Vzz is the tensor's principal value of largest size. A coupling is the size of eQVzz/h, for the isotope's tabulated quadrupole moment Q (Stone, IAEA, INDC(NDS)-0833, 2021).", "Spin–orbit coupling is left out, which can move the gradients at and beside Pb. In our tests it moved some heavy elements' by next to nothing, and Bi's in Bi₂Se₃ by over half.", "We haven't compared a gradient at Pb with measurement, so the known error doesn't cover it.", "The gradients are those of the magnetic state, whose order, uneven filling of the orbitals or slight distortion can give a site a gradient or an asymmetry that the structure's symmetry forbids. Where it makes a site's atoms differ, the largest is given. An NQR line leaves out the hyperfine field of that order, which would split it.", "The remaining notes are on the crystal's structure and ground state.", "In our tests on five chlorides and bromides, the gap in r²SCAN with a U was up to 1.5 eV too narrow.", "r²SCAN+U+rVV10 can choose the wrong magnetic order, or give one to a crystal that really has none."], "caution": "Some of these results are doubtful; see the notes after them.", "structure": {"cell": {"a": 7.341, "c": 12.962}, "sites": [["K", "2b", 0, 0, 0], ["Pb", "2c", "1/3", "2/3", 0.25], ["V", "2d", "2/3", "1/3", 0.25], ["Br", "12i", 0.0464, 0.3887, 0.6341]], "relaxed_in": "r²SCAN+U+rVV10 (U = 1 eV on V)", "starting_structure": "a calculated one from the Alexandria database"}, "values": {"sites": {"K": {"Vzz_1e21_V_per_m2": -0.019, "asymmetry": 0.0, "isotope": "39K", "quadrupole_coupling_size_MHz": 0.028, "highest_NQR_line_MHz": 0.014}, "Pb": {"Vzz_1e21_V_per_m2": 7.86, "asymmetry": 0.0}, "V": {"Vzz_1e21_V_per_m2": 6.99, "asymmetry": 0.0, "isotope": "51V", "quadrupole_coupling_size_MHz": 8.79, "highest_NQR_line_MHz": 1.88}, "Br": {"Vzz_1e21_V_per_m2": -17.2, "asymmetry": 0.87, "Vzz_axis": "at 90° to its shortest bond (to V)", "isotope": "79Br", "quadrupole_coupling_size_MHz": 128, "highest_NQR_line_MHz": 71.8}}}, "ground_state": {"method": "r²SCAN+U+rVV10", "program": "dft", "energy_above_hull_meV_per_atom": 45, "magnetic_order": "ferromagnetic", "kind_of_order_is_decided_in_this_method": false}, "notes_on_the_results": {"notes": ["By Löwdin's projections, Br's p orbital along the axis of Vzz holds 1.93 electrons, and the two across it 1.77 each on average. These counts move charge from anions to cations, so they compare only between sites with like neighbours, and to about 0.03 electron. In our tests an imbalance of under 0.2 electron followed the gradient poorly.", "Where the asymmetry is near 1, Vzz's sign and axis say little.", "The remaining notes are on the crystal's structure and ground state.", "The magnetic order is undecided, since the lowest states are too close to rank with confidence. The spins lie 7.3 Å or more apart and hardly couple, so they would be paramagnetic at all but the lowest temperatures.", "The electrons with a U may settle in several states, and this is the lowest that a search found in this cell."]}, "run_times": {"this_property": ["r²SCAN+U+rVV10 single point with electric field gradients (18 atoms, 100 k-points, spin-polarised): 38 s on 16 vCPUs (Intel Xeon).", "r²SCAN+U+rVV10 single point (18 atoms, 100 k-points, spin-polarised): 35 s on 16 vCPUs (AMD EPYC).", "Together these used 19 vCPU-minutes."]}}